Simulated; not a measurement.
{"case": "S in place of As at the interface of Al₀.₂₅Ga₀.₇₅As on GaAs(001)", "method": "The results below are calculated by density functional theory, and not measured. Each follows the name of its functional. The learned potential PET-MAD relaxed 72 starting structures. From its lowest and displacements of the best, r²SCAN in our DFT code (PAW, 500 eV, Gaussian smearing of 0.1 eV) relaxed 18 to 0.02 eV/Å on a shifted 3×3 k-mesh, and gave the listed sites' values on 7×7. The cell keeps the clean superlattice's size. HSE06, also in our DFT code, ran on the whole cell at r²SCAN's structures. Its value is its difference from r²SCAN on 2×2, added to r²SCAN's. Taking that on 2×2 with another shift instead moves the energies and shifts that are given by up to 0.01 eV. Band edges are the bulk crystal's in the same functional, placed in the cell by the potential at its atoms. For the lower density, only each region's lowest site, and any undistorted rival of a distorted one, were relaxed again by r²SCAN in a wider cell, with spin where they had it and values on 4×4. The meshes leave a change of under about 0.03 eV between the densities unresolved. A site has spin only where a moment is given. Nothing has spin–orbit coupling.", "check_against_measurements": "Eight partition energies, of B, P and As between Si or Ge and SiGe and of Be and Zn at junctions on GaAs and InP, were compared with values worked out from measured concentrations, after scaling to the measured alloy where that differed. r²SCAN had the preferred side right in all eight and missed them by 0.05 eV (root mean square), and HSE06 by 0.07 eV, against 0.12 eV for guessing no preference. Arsenic was tested only against Ge, and the values on Si are means over two ordered alloys, of which that with 25% Ge gave P no preference. No measurement tested the segregation energies to the interface itself, the shifts, the offsets, any interstitial, any other dopant or host, or any other sort of junction.", "numerical_checks": "In 13 cases at such junctions, r²SCAN single points in VASP came within 0.02 eV of our DFT code's for one segregation energy each and any shift, and a finer k-mesh moved those by up to 0.02 eV. A longer search found no lower site for that energy. In eight more, with Li, Na, Cu, Br, Tl, Pb, Sc and Cd, r²SCAN in VASP came within 0.03 eV.", "limits": "This is one ordered interface at 0 K, with one dopant atom in each cell. It has no steps, dislocations, vacancies, clusters or second phases, which can dominate a real sample, and nothing tests whether so much of the dopant would dissolve.", "interface": "Calculated figures here are r²SCAN's, unless another method is named. The cell is a coherent (001) superlattice of 28 Å of GaAs and 28 Å of Al₀.₂₅Ga₀.₇₅As, in the zinc-blende structure, at r²SCAN's lattice constant of GaAs (a = 5.667 Å). The Al₀.₂₅Ga₀.₇₅As has under 0.1% of strain. The Al₀.₂₅Ga₀.₇₅As is an ordered stand-in for the random alloy, in which every As has one Al and three Ga neighbours. Its cation planes are alternately half Al and pure Ga, and the boundary is taken at the plane of Ga before the first with Al. The atoms and the period were relaxed in r²SCAN from the ideal lattice's sites. No intermixed or stepped interface was tried, and there are no dislocations.", "definitions": "The segregation energy is that of the cell with S on the lowest site found at the interface, less that with it on the lowest found in one side's interior, both in place of As. It is negative where the dopant prefers the interface, which reaches from about 4.5 Å under the boundary to 3.5 Å over it. The boundary is the height at which GaAs, below, meets Al₀.₂₅Ga₀.₇₅As. The energies in sites count from that lowest site at the interface. Every cell is neutral and has one dopant, so in an interior too the dopants form a sheet. Its carriers can pass to the other side, 1 to 2 nm away, so that reference isn't a bulk crystal's at a set Fermi level. The shift is the rise that the dopant gives to the bands of Al₀.₂₅Ga₀.₇₅As against those of GaAs, from the electrostatic potential at each side's deep atoms, followed along its slope to the boundary. Only one of the cell's two interfaces is doped. An offset is the edge of Al₀.₂₅Ga₀.₇₅As less that of GaAs. It wasn't tried in place of Ga or Al or as an interstitial, where it may lie lower.", "dopant_density_in_1e14_per_cm2": 1.56, "segregation_energy_eV": {"from the interior of GaAs": {"r2SCAN": -0.09, "HSE06": -0.08}, "from the interior of Al₀.₂₅Ga₀.₇₅As": {"r2SCAN": 0.0, "HSE06": 0.0}}, "band_offset_shift_eV": {"r2SCAN": null, "HSE06": null}, "lowest_site_at_the_interface": {"relaxed_in": "r2SCAN", "place": "the first atomic layer of Al₀.₂₅Ga₀.₇₅As", "sort": "in place of As", "height_over_the_boundary_A": 1.5, "neighbours": "1 Al at 2.38 Å and 3 Ga at 2.51 Å", "replaces_atom": 81}, "partition_energy_eV": {"inside Al₀.₂₅Ga₀.₇₅As less inside GaAs": {"r2SCAN": -0.09, "HSE06": -0.08}}, "band_offsets_eV": {"r2SCAN": {"clean": {"valence": -0.13, "conduction": 0.21}}, "HSE06": {"clean": {"valence": -0.13, "conduction": 0.19}}}, "at_a_lower_density_in_r2SCAN": {"dopant_density_in_1e14_per_cm2": 0.78, "segregation_energy_eV": {"from the interior of GaAs": -0.09, "from the interior of Al₀.₂₅Ga₀.₇₅As": 0.0}, "band_offset_shift_eV": null, "neighbours_at_the_interface": "1 Al at 2.39 Å and 3 Ga at 2.51 Å"}, "sites": [{"relaxed_in": "r2SCAN", "place": "the interior of GaAs", "sort": "in place of As", "height_over_the_boundary_A": -15.6, "neighbours": "4 Ga at 2.48 Å", "replaces_atom": 33, "counts_as_the_interface": false, "energy_eV": {"r2SCAN": 0.09, "HSE06": 0.08}}, {"relaxed_in": "r2SCAN", "place": "the eighth atomic layer of GaAs", "sort": "in place of As", "height_over_the_boundary_A": -9.9, "neighbours": "4 Ga at 2.47 to 2.48 Å", "replaces_atom": 49, "counts_as_the_interface": false, "energy_eV": {"r2SCAN": 0.09}}, {"relaxed_in": "r2SCAN", "place": "the fourth atomic layer of GaAs", "sort": "in place of As", "height_over_the_boundary_A": -4.2, "neighbours": "4 Ga at 2.47 to 2.48 Å", "replaces_atom": 65, "counts_as_the_interface": true, "energy_eV": {"r2SCAN": 0.1}, "band_offset_shift_eV": {"r2SCAN": null}}, {"relaxed_in": "r2SCAN", "place": "the second atomic layer of GaAs", "sort": "in place of As", "height_over_the_boundary_A": -1.4, "neighbours": "4 Ga at 2.47 to 2.48 Å", "replaces_atom": 73, "counts_as_the_interface": true, "energy_eV": {"r2SCAN": 0.09, "HSE06": 0.09}, "band_offset_shift_eV": {"r2SCAN": null, "HSE06": null}}, {"relaxed_in": "r2SCAN", "place": "the first atomic layer of Al₀.₂₅Ga₀.₇₅As", "sort": "in place of As", "height_over_the_boundary_A": 1.5, "neighbours": "1 Al at 2.38 Å and 3 Ga at 2.51 Å", "replaces_atom": 81, "counts_as_the_interface": true, "energy_eV": {"r2SCAN": 0.0, "HSE06": 0.0}, "band_offset_shift_eV": {"r2SCAN": null, "HSE06": null}}, {"relaxed_in": "r2SCAN", "place": "the interior of Al₀.₂₅Ga₀.₇₅As", "sort": "in place of As", "height_over_the_boundary_A": 12.8, "neighbours": "1 Al at 2.37 Å and 3 Ga at 2.51 Å", "replaces_atom": 113, "counts_as_the_interface": false, "energy_eV": {"r2SCAN": 0.0, "HSE06": 0.0}}], "change_in_an_electrons_potential_energy": {"about": "In r²SCAN, with the dopant on that lowest site: the median over the other atoms in slices of 4 Å, against the deep atoms of GaAs.", "height_over_the_boundary_A": [-26, -22, -18, -14, -10, -6, -1, 2, 6, 10, 14, 18, 22, 26, 28], "eV": [0.03, 0.03, 0.02, 0.0, -0.03, -0.1, -0.26, -0.33, -0.19, -0.08, -0.03, 0.0, 0.02, 0.03, 0.03]}, "why_null": ["For r²SCAN's shift, HSE06's shift, the lower density's shift and a shift in sites: the doped cell has a partly filled band or bent bands, so that the shift depends on where it's read."], "structures": {"about": "Cartesian positions in Å, both relaxed in r²SCAN. The doped one has the lowest site at the interface, and began from PET-MAD's relaxed structure. Atoms count from 1.", "cell": [[8.0147, 0.0, 0.0], [0.0, 8.0147, 0.0], [0.0, 0.0, 56.6979]], "boundary_z": 27.62, "clean": ["As 4.007 2.005 0.701", "As -0.001 6.013 0.701", "As 4.007 6.010 0.701", "As -0.001 2.002 0.701", "Ga -0.001 0.000 2.118", "Ga 4.007 4.007 2.118", "Ga 4.007 0.000 2.116", "Ga 0.000 4.007 2.116", "As 2.004 0.000 3.534", "As 6.011 4.007 3.534", "As 6.010 0.000 3.534", "As 2.003 4.007 3.534", "Ga 2.004 2.003 4.951", "Ga 6.011 6.011 4.951", "Ga 2.004 6.011 4.951", "Ga 6.011 2.004 4.951", "As 4.008 2.003 6.367", "As 0.000 6.011 6.368", "As 4.007 6.010 6.368", "As 0.000 2.003 6.367", "Ga 0.000 0.000 7.784", "Ga 4.007 4.007 7.784", "Ga 4.007 0.000 7.784", "Ga 0.000 4.007 7.784", "As 2.004 0.000 9.201", "As 6.011 4.007 9.201", "As 6.011 0.000 9.201", "As 2.004 4.007 9.201", "Ga 2.004 2.003 10.618", "Ga 6.011 6.011 10.618", "Ga 2.003 6.011 10.618", "Ga 6.011 2.004 10.618", "As 4.007 2.004 12.035", "As 0.000 6.011 12.035", "As 4.007 6.011 12.035", "As 0.000 2.004 12.034", "Ga -0.001 0.000 13.451", "Ga 4.007 4.008 13.451", "Ga 4.007 0.000 13.452", "Ga -0.001 4.007 13.451", "As 2.003 0.001 14.868", "As 6.010 4.008 14.868", "As 6.010 0.001 14.868", "As 2.003 4.008 14.868", "Ga 2.003 2.004 16.284", "Ga 6.010 6.012 16.285", "Ga 2.003 6.012 16.285", "Ga 6.010 2.005 16.284", "As 4.006 2.004 17.701", "As -0.001 6.012 17.701", "As 4.006 6.012 17.701", "As -0.001 2.005 17.701", "Ga -0.001 0.001 19.118", "Ga 4.006 4.008 19.118", "Ga 4.006 0.001 19.119", "Ga -0.001 4.008 19.118", "As 2.002 0.001 20.535", "As 6.009 4.008 20.535", "As 6.009 0.001 20.535", "As 2.002 4.008 20.535", "Ga 2.002 2.004 21.952", "Ga 6.009 6.011 21.952", "Ga 2.002 6.012 21.952", "Ga 6.010 2.004 21.952", "As 4.006 2.004 23.368", "As -0.002 6.011 23.368", "As 4.005 6.012 23.368", "As -0.002 2.005 23.368", "Ga -0.001 0.001 24.784", "Ga 4.006 4.008 24.784", "Ga 4.006 0.000 24.786", "Ga -0.001 4.008 24.786", "As 2.001 0.000 26.201", "As 6.008 4.007 26.201", "As 6.011 0.000 26.201", "As 2.004 4.007 26.201", "Ga 2.003 2.003 27.618", "Ga 6.010 6.011 27.618", "Ga 2.003 6.011 27.618", "Ga 6.010 2.003 27.618", "As 4.007 2.003 29.037", "As 0.000 6.011 29.037", "As 4.007 6.011 29.037", "As -0.001 2.003 29.037", "Al 0.000 0.000 30.454", "Al 4.008 4.007 30.453", "Ga 4.007 0.000 30.456", "Ga -0.001 4.007 30.456", "As 2.001 -0.001 31.872", "As 6.009 4.006 31.872", "As 6.013 -0.001 31.872", "As 2.006 4.006 31.872", "Ga 2.004 2.003 33.291", "Ga 6.011 6.010 33.291", "Ga 2.004 6.010 33.291", "Ga 6.011 2.003 33.291", "As 4.008 2.004 34.710", "As 0.000 6.012 34.710", "As 4.008 6.009 34.710", "As 0.000 2.002 34.710", "Al 0.000 0.000 36.127", "Al 4.007 4.007 36.127", "Ga 4.007 0.000 36.127", "Ga 0.000 4.007 36.127", "As 2.003 0.000 37.544", "As 6.010 4.007 37.545", "As 6.013 0.000 37.544", "As 2.006 4.007 37.544", "Ga 2.004 2.004 38.964", "Ga 6.011 6.011 38.964", "Ga 2.004 6.011 38.964", "Ga 6.011 2.003 38.964", "As 4.008 2.005 40.383", "As 0.000 6.013 40.383", "As 4.008 6.010 40.383", "As 0.000 2.002 40.383", "Al 0.000 0.000 41.800", "Al 4.007 4.008 41.800", "Ga 4.007 0.000 41.800", "Ga -0.001 4.007 41.800", "As 2.002 0.001 43.217", "As 6.009 4.008 43.217", "As 6.012 0.001 43.217", "As 2.005 4.008 43.217", "Ga 2.003 2.004 44.636", "Ga 6.010 6.011 44.637", "Ga 2.003 6.012 44.636", "Ga 6.010 2.004 44.636", "As 4.006 2.006 46.056", "As -0.001 6.013 46.056", "As 4.006 6.010 46.055", "As -0.001 2.003 46.055", "Al -0.001 0.000 47.473", "Al 4.006 4.008 47.473", "Ga 4.006 0.001 47.472", "Ga -0.001 4.008 47.472", "As 2.001 0.001 48.890", "As 6.008 4.008 48.890", "As 6.011 0.001 48.890", "As 2.003 4.008 48.890", "Ga 2.002 2.005 50.309", "Ga 6.010 6.012 50.309", "Ga 2.002 6.012 50.309", "Ga 6.010 2.004 50.309", "As 4.006 2.007 51.728", "As -0.001 6.014 51.728", "As 4.006 6.010 51.728", "As -0.001 2.002 51.728", "Al -0.001 0.001 53.147", "Al 4.006 4.008 53.147", "Ga 4.006 0.001 53.144", "Ga -0.001 4.008 53.144", "As 2.003 0.000 54.563", "As 6.010 4.008 54.563", "As 6.010 0.001 54.563", "As 2.003 4.007 54.563", "Ga 2.003 2.004 55.982", "Ga 6.010 6.011 55.982", "Ga 2.003 6.011 55.982", "Ga 6.011 2.004 55.982"], "doped": ["As 4.009 1.999 0.709", "As 0.001 6.006 0.709", "As 4.009 6.003 0.709", "As 0.001 1.996 0.709", "Ga 0.001 -0.006 2.126", "Ga 4.009 4.002 2.126", "Ga 4.009 -0.006 2.124", "Ga 0.001 4.002 2.123", "As 2.005 -0.003 3.541", "As 6.013 4.005 3.541", "As 6.012 -0.003 3.541", "As 2.004 4.005 3.541", "Ga 2.005 2.002 4.957", "Ga 6.012 6.009 4.957", "Ga 2.005 6.009 4.957", "Ga 6.012 2.002 4.957", "As 4.008 2.004 6.374", "As 0.001 6.012 6.374", "As 4.008 6.011 6.374", "As 0.001 2.004 6.374", "Ga 0.001 0.001 7.790", "Ga 4.008 4.008 7.790", "Ga 4.008 0.002 7.789", "Ga 0.001 4.009 7.790", "As 2.005 0.004 9.207", "As 6.012 4.011 9.207", "As 6.012 0.004 9.207", "As 2.005 4.011 9.207", "Ga 2.005 2.008 10.623", "Ga 6.011 6.016 10.622", "Ga 2.005 6.016 10.622", "Ga 6.012 2.008 10.623", "As 4.008 2.011 12.041", "As 0.001 6.019 12.037", "As 4.008 6.019 12.040", "As 0.001 2.011 12.040", "Ga 0.001 0.007 13.455", "Ga 4.008 4.016 13.456", "Ga 4.008 0.008 13.457", "Ga 0.001 4.018 13.453", "As 2.004 0.010 14.874", "As 6.013 4.020 14.872", "As 6.013 0.010 14.874", "As 2.003 4.020 14.872", "Ga 2.002 2.017 16.286", "Ga 6.011 6.022 16.290", "Ga 2.005 6.022 16.291", "Ga 6.014 2.017 16.286", "As 4.008 2.021 17.697", "As 0.001 6.024 17.709", "As 4.008 6.025 17.710", "As 0.001 2.018 17.707", "Ga 0.001 0.014 19.122", "Ga 4.008 4.018 19.122", "Ga 4.008 0.022 19.115", "Ga 0.000 4.021 19.125", "As 2.007 0.018 20.536", "As 6.010 4.023 20.543", "As 6.008 0.018 20.536", "As 2.005 4.023 20.543", "Ga 1.999 2.018 21.957", "Ga 6.015 6.032 21.952", "Ga 2.001 6.032 21.952", "Ga 6.016 2.018 21.957", "As 4.007 2.015 23.372", "As 0.001 6.041 23.372", "As 4.008 6.026 23.373", "As 0.000 2.019 23.387", "Ga 0.001 0.026 24.808", "Ga 4.008 4.018 24.781", "Ga 4.008 0.014 24.788", "Ga 0.001 4.029 24.787", "As 2.014 0.019 26.226", "As 6.007 4.023 26.208", "As 6.002 0.018 26.225", "As 2.009 4.023 26.208", "Ga 1.973 2.031 27.620", "Ga 6.014 6.019 27.626", "Ga 2.002 6.020 27.626", "Ga 6.045 2.031 27.619", "S 4.009 2.002 29.085", "As 0.001 5.998 29.044", "As 4.008 5.984 29.043", "As 0.001 1.996 29.057", "Al 0.001 -0.022 30.458", "Al 4.008 3.956 30.435", "Ga 4.009 -0.058 30.517", "Ga 0.001 3.999 30.470", "As 1.992 -0.021 31.886", "As 5.997 3.971 31.859", "As 6.025 -0.021 31.886", "As 2.020 3.970 31.859", "Ga 2.005 1.983 33.308", "Ga 6.009 5.974 33.297", "Ga 2.008 5.974 33.296", "Ga 6.013 1.984 33.308", "As 4.009 1.979 34.720", "As 0.002 5.971 34.719", "As 4.009 5.981 34.709", "As 0.002 1.976 34.723", "Al 0.002 -0.037 36.132", "Al 4.009 3.983 36.139", "Ga 4.009 -0.031 36.137", "Ga 0.002 3.979 36.152", "As 2.002 -0.029 37.550", "As 6.008 3.976 37.558", "As 6.016 -0.029 37.549", "As 2.011 3.976 37.558", "Ga 2.009 1.973 38.977", "Ga 6.012 5.984 38.974", "Ga 2.006 5.984 38.974", "Ga 6.010 1.973 38.977", "As 4.009 1.975 40.398", "As 0.002 5.987 40.391", "As 4.009 5.983 40.393", "As 0.002 1.975 40.390", "Al 0.002 -0.025 41.810", "Al 4.009 3.981 41.811", "Ga 4.009 -0.028 41.815", "Ga 0.002 3.981 41.809", "As 2.003 -0.024 43.228", "As 6.011 3.984 43.226", "As 6.016 -0.024 43.228", "As 2.007 3.984 43.226", "Ga 2.005 1.981 44.646", "Ga 6.014 5.987 44.648", "Ga 2.005 5.988 44.648", "Ga 6.013 1.981 44.646", "As 4.009 1.985 46.065", "As 0.002 5.992 46.067", "As 4.009 5.989 46.065", "As 0.002 1.982 46.066", "Al 0.002 -0.020 47.483", "Al 4.009 3.988 47.482", "Ga 4.009 -0.019 47.482", "Ga 0.002 3.987 47.483", "As 2.004 -0.017 48.899", "As 6.011 3.990 48.899", "As 6.014 -0.017 48.899", "As 2.007 3.990 48.899", "Ga 2.005 1.988 50.319", "Ga 6.012 5.995 50.318", "Ga 2.005 5.995 50.318", "Ga 6.012 1.988 50.319", "As 4.009 1.992 51.738", "As 0.001 6.000 51.737", "As 4.009 5.996 51.738", "As 0.001 1.988 51.737", "Al 0.001 -0.013 53.155", "Al 4.009 3.995 53.155", "Ga 4.009 -0.013 53.153", "Ga 0.001 3.995 53.153", "As 2.005 -0.010 54.571", "As 6.012 3.998 54.571", "As 6.012 -0.010 54.571", "As 2.005 3.998 54.571", "Ga 2.005 1.995 55.990", "Ga 6.012 6.002 55.990", "Ga 2.005 6.002 55.990", "Ga 6.012 1.995 55.990"]}, "run_times": ["r²SCAN relaxation in our DFT code, 19 runs (160 atoms): 256 to 914 s each on 16 vCPUs (AMD EPYC).", "search of the dopant's sites with the learned potential PET-MAD (160 atoms): 124 s on 16 vCPUs (Intel Xeon).", "r²SCAN single point in our DFT code, 13 runs (160 atoms): 245 to 480 s each on 32 vCPUs (AMD EPYC, Intel Xeon).", "HSE06 single point in our DFT code, 10 runs (160 atoms): 132 to 220 s each on 32 vCPUs (AMD EPYC).", "r²SCAN single point in our DFT code, 10 runs (160 atoms): 90 to 132 s each on 16 vCPUs (AMD EPYC).", "r²SCAN relaxation in our DFT code, 4 runs (320 atoms): 217 to 420 s each on 32 vCPUs (AMD EPYC).", "r²SCAN single point in our DFT code, 4 runs (320 atoms): 337 to 1,698 s each on 60 vCPUs (AMD EPYC, Intel Xeon).", "r²SCAN band edges of a bulk crystal in our DFT code, 4 runs (2 to 8 atoms): 2 to 15 s each on 16 vCPUs (AMD EPYC).", "HSE06 band edges of a bulk crystal in our DFT code, 2 runs (2 to 8 atoms): 8 to 34 s each on 16 vCPUs (AMD EPYC)."]}